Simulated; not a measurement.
{"formula": "Zn2MoO4(TeO3)", "space_group": "P2_1", "property": "point defect", "of": {"defect": "interstitial H"}, "method": {"name": "HSE06 supercell at one k-point, with the atoms held where r²SCAN left them after a search in PBEsol, and corrected for its size", "program": "VASP 6.6.1, with our DFT code for the band gap and the permittivities, and pydefect 0.10.1 for the correction"}, "notes": ["Charges from +1 to −1 were calculated, in a supercell of 66 atoms whose images lie 9.6 Å apart. There, at one mean-value k-point, away from Γ, VASP relaxed eleven defect structures with PBEsol, and then, with r²SCAN, the best at each charge that the defect held. A relaxation stops, often at its first step in the second functional, once it is predicted to gain under 4 meV more in the first or 8 meV in the second, and that gain is counted. One that runs out of steps may have up to 50 meV left. The size correction (after Kumagai and Oba) uses a static permittivity of 9.0 to 11.9 by axis.", "VASP then ran HSE06 on four of the defect's structures and on the perfect cell, with the atoms held. Those are the states that were stable in r²SCAN or might become so, and the hybrid hasn't tested any other charge. The valence-band top is the perfect cell's highest level, moved by r²SCAN's step from its k-point to the true top, and the gap of 4.8 eV is HSE06's by our DFT code. These values leave out spin–orbit coupling, which hardly changes the ground state's gap.", "Only its likeliest places were calculated, so a lower one may have been missed. Only the nearest neighbours are listed, so longer bonds may be left out.", "In such a compound of Mo, HSE06's gap may be too wide as well as too narrow, and the levels' depths err with it.", "The remaining notes are on the crystal's structure and ground state.", "In a wide-gap oxide of Ti, V, Nb, Ta, Mo or W, the gap in r²SCAN is typically 0 to 15% below the measured edge of absorption, by our tests."], "values": {"host_band_gap_eV": 4.8, "stable_charges": [1, -1], "further_charges_may_be_stable": true, "transition_levels": [{"charges": "+1/-1", "above_valence_band_eV": 3.99, "below_conduction_band_eV": 0.8}]}, "structure": {"cell": {"a": 5.163, "b": 8.43, "c": 7.267, "beta": 99.53}, "sites": [["Zn", "2a", 0.0233, 0, 0.2616], ["Zn", "2a", 0.4476, 0.176, 0.9859], ["Mo", "2a", 0.4227, 0.67, 0.4832], ["Te", "2a", 0.0141, 0.8886, 0.8574], ["O", "2a", 0.1882, 0.346, 0.954], ["O", "2a", 0.2057, 0.6972, 0.8689], ["O", "2a", 0.2212, 0.5204, 0.5522], ["O", "2a", 0.2454, 0.8484, 0.4473], ["O", "2a", 0.2522, 0.9891, 0.0487], ["O", "2a", 0.2872, 0.1935, 0.3453], ["O", "2a", 0.4966, 0.1096, 0.7337]], "relaxed_in": "r²SCAN", "starting_structure": "a measured one from the Crystallography Open Database"}, "ground_state": {"method": "r²SCAN", "program": "our DFT code", "energy_above_hull_meV_per_atom": 0, "magnetic_order": "none"}, "notes_on_the_results": {"notes": ["As the Fermi level rises through the gap, the defect's charge goes from +1 to −1. (+1/−1) lies 3.99 eV above the valence-band top and 0.80 eV below the conduction-band bottom. It takes more than one electron at once, but there the charge 0 lies 0.07 eV higher, so near that a negative U isn't shown.", "Counting from the valence-band top, the study from r²SCAN's energies, in the same gap, has (+1/0) at 3.47 eV; (0/−1) unsettled at 4.22 eV. That study's energy at a charge of 0 isn't plain r²SCAN's, whose self-interaction tends to spread a carrier. The trapped electron's energy is taken from its orbital, as calculated in the same structure without that carrier.", "At a charge of +1, it has 1 O at 0.99 Å. At a charge of −1, it has 1 O at 0.97 Å, and 3 O atoms have moved 0.7 to 0.8 Å off their sites.", "With self-interaction taken out, the study in r²SCAN traps an electron 1.33 eV from the conduction-band bottom, at a charge of 0. Methods can differ by half an eV or more on such a carrier, even on one structure.", "In r²SCAN the lowest state at a charge of −1 came from the proton's own structure, and lies 0.05 eV below the best from the other starting structures. From +1 to that state the H stays bonded to O, and one Te–O bond lengthens from 2.13 to 2.87 Å."], "on_the_method": {"known_error": "This sort of defect wasn't checked systematically, but donors' levels deeper than 0.1 eV were 0.3 eV from measured ones on average, and anion vacancies' 0.5 eV."}}, "run_times": {"this_property": ["Our DFT code, r²SCAN single point (22 atoms, 36 k-points): 15 s on 4 vCPUs (AMD EPYC).", "Our DFT code, HSE06 single point with band energies (22 atoms, 20 k-points, bands at 1 k-point): 78 s on 16 vCPUs (AMD EPYC).", "Our DFT code, r²SCAN single point with band energies (22 atoms, 72 k-points, bands at 4 k-points): 12 s on 16 vCPUs (AMD EPYC).", "Our DFT code, r²SCAN DFPT Γ-point phonons, permittivity and Born charges with their ground state (22 atoms, 36 k-points, further k-points of its own for the field's response): 92 s on 16 vCPUs (AMD EPYC).", "pydefect, finite-size charge corrections, 23 runs: 2 to 4 s each on 4 vCPUs (AMD EPYC), summing to 60 s.", "Its runs, timed or not, include those on the perfect crystal, and the semilocal search for the defect's structures."]}}